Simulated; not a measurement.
{"formula": "BaTi2Nb2O6", "space_group": "P4/mmm", "property": "plasma frequency and Fermi velocity", "method": {"name": "r²SCAN+U (U = 1.4 eV on Ti)", "program": "The DFT code and BoltzTraP2 26.3.1", "known_error": "In our tests on 28 metals, its plasma frequencies missed the measured ones by 13% in the median and were mostly too high, most of all in the magnets Fe and FeSn, at 1.7 and 2.6 times the measured."}, "notes": ["BoltzTraP2 interpolated the bands from 16896 irreducible k-points. The sums over the Fermi surface are at 300 K, without spin–orbit coupling. The plasma frequency is Drude's, unscreened. All electrons are taken to have one mean free path λ, which isn't calculated. Correlations that make electrons heavier are left out."], "caution": "Some of these results are doubtful; see the notes after them.", "values": {"plasma_frequency_eV": 1.9, "rms_fermi_velocity_1e5_m_per_s": 3.54, "resistivity_times_mean_free_path_1e-16_ohm_m2": 53.1, "lowest_plasma_frequency_eV": 0.83, "highest_plasma_frequency_eV": 2.25, "resistivity_times_mean_free_path_along_best_axis_1e-16_ohm_m2": 39.2, "resistivity_times_mean_free_path_along_worst_axis_1e-16_ohm_m2": 180}, "structure": {"cell": {"a": 4.105, "c": 8.212}, "sites": [["Ba", "1a", 0, 0, 0], ["Ti", "2h", 0.5, 0.5, 0.2389], ["Nb", "2e", 0, 0.5, 0.5], ["O", "1b", 0, 0, 0.5], ["O", "1c", 0.5, 0.5, 0], ["O", "4i", 0, 0.5, 0.2439]], "relaxed_in": "r²SCAN+U (U = 1.4 eV on Ti)", "starting_structure": "a calculated one, made by putting other elements into a structure from the Materials Project or the Crystallography Open Database and relaxing it with the learned potential PET-OMat"}, "ground_state": {"method": "r²SCAN+U", "program": "dft", "energy_above_hull_meV_per_atom": 41, "magnetic_order": "none"}, "notes_on_the_results": {"notes": ["The plasma frequency is 2.25 eV in the ab plane and 0.83 along c, with a root mean square of 1.90. On their own k-mesh, these sums have 0.14 states per eV and atom at the Fermi level.", "The resistivity times λ is 39.2 × 10⁻¹⁶ Ω m² in the ab plane and 180 along c, with a harmonic mean of 53.1.", "These figures aren't quite converged: between the two densest k-meshes that were used, the lowest, the middle and the highest plasma frequency differ by 0.01, 0.08 and 0.08 eV, and their root mean square by 3%.", "The remaining notes are on the crystal's structure and ground state.", "The crystal comes out as a metal with its U, which suits insulators: a U favours moments, and an order of charges or orbitals that would open a gap can be missed."]}, "run_times": {"this_property": ["r²SCAN+U single point with band energies (11 atoms, 648 k-points, bands at 65 k-points): 36 s on 4 vCPUs (Intel Xeon).", "r²SCAN+U single point with band energies, 21 runs (11 atoms, 648 k-points): from 8 s (bands at 320 k-points) to 88 s (bands at 2,032 k-points) on 16 vCPUs, summing to 11 min.", "BoltzTraP2, band interpolation and Boltzmann transport, 5 runs (11 atoms, 4 bands): from 3 s (65 irreducible k-points) to 46 s (2,312 irreducible k-points) on 4 vCPUs (AMD EPYC), summing to 68 s.", "BoltzTraP2, band interpolation and Boltzmann transport, 2 runs (11 atoms, 4 bands): 2.5 min (6,095 irreducible k-points) and 32 min (16,896 irreducible k-points) on 32 vCPUs (AMD EPYC).", "Together these used 22 vCPU-hours."]}}